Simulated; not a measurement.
{"formula": "Hf2Nb2C3", "space_group": "C2/m", "property": "surface energy and work function", "of": {"face": "(1 0 0)", "termination": "half a plane of C, with Hf at 1.27 Å beneath it as cut"}, "method": {"name": "r²SCAN on a slab", "program": "dft", "known_error": "In our r²SCAN tests, work functions were 0.2 eV too low on average and up to 0.7 (37 faces of 16 crystals), and five elements' mean surface energies within 21% of measurement; compounds' are untested."}, "notes": ["The surface stress is rough: in our test on one face of a metal, it went from 0.8 to 1.9 N/m with the mesh and the thickness.", "The cut leaves half of one plane on each side, and a face that ends in a whole plane can have very different values.", "The cut breaks 22.4 Hf–Nb (3.23 Å), 11.2 Hf–C (2.30 Å), 5.6 Hf–Hf (3.28 Å) and 5.6 Nb–C (2.19 Å) bonds per nm², for the two new faces together.", "The slab is bare and stoichiometric. A learned potential (PET-OMat) chose its cut and starting positions, from which r²SCAN relaxed it. A reconstruction may have been missed, and no other thickness was tried.", "The values leave out spin–orbit coupling."], "values": {"surface_energy_J_per_m2": 3.08, "work_function_eV": 5.03, "tensile_surface_stress_averaged_over_directions_N_per_m": 0.7, "outer_atoms_move_out_from_slab_middle_A": {"C": -0.2}}, "structure": {"cell": {"a": 10.813, "b": 3.239, "c": 5.512, "beta": 103.17}, "sites": [["Hf", "4i", 0.379, 0, 0.1329], ["Nb", "4i", 0.1386, 0, 0.3578], ["C", "2a", 0, 0, 0], ["C", "4i", 0.2502, 0, 0.749]], "relaxed_in": "r²SCAN", "starting_structure": "a calculated one from the Alexandria database", "slab": {"atoms": 42, "thickness_A": 15.8, "surface_cell": {"a": 5.51, "b": 6.48, "gamma": 90.0}}}, "ground_state": {"method": "r²SCAN", "program": "dft", "energy_above_hull_meV_per_atom": 20, "magnetic_order": "none"}, "notes_on_the_results": {"notes": ["Another cut of this face gives 3.28 J/m², as the mean of its two sides."]}, "run_times": {"this_property": ["The learned potential PET-OMat, first guess at the structure, which DFT may not use (7 atoms): 9 s on 4 vCPUs (AMD EPYC).", "The learned potential PET-OMat, screening and relaxations of candidate slabs, 4 runs (at most 112 atoms): from 32 s (1 face) to 97 s (15 faces) on 16 vCPUs, summing to 3.5 min.", "r²SCAN relaxation in a fixed cell, 4 runs (cell with vacuum): from 36 s (21 atoms, 84 k-points, 5 steps) to 88 s (42 atoms, 42 k-points, 5 steps) on 16 vCPUs (AMD EPYC), summing to 3.8 min.", "r²SCAN single point, 7 runs: from 25 s (7 atoms, 2,176 k-points) to 86 s (42 atoms, 90 k-points, cell with vacuum) on 16 vCPUs (AMD EPYC), summing to 5.7 min.", "r²SCAN single point (7 atoms, 2,210 k-points): 2.0 min on 4 vCPUs (Intel Xeon Platinum 8375C).", "Together these used 3.6 vCPU-hours.", "These runs were for 4 cuts of its faces together."]}}